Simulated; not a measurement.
{"formula": "Ba2Pd4AuIn3", "space_group": "P-4m2", "property": "plasma frequency and Fermi velocity", "method": {"name": "r²SCAN", "program": "The DFT code and BoltzTraP2 26.3.1", "known_error": "In our tests on 28 metals, its plasma frequencies missed the measured ones by 13% in the median and were mostly too high, most of all in the magnets Fe and FeSn, at 1.7 and 2.6 times the measured."}, "notes": ["BoltzTraP2 interpolated the bands from 105 irreducible k-points. The sums over the Fermi surface are at 300 K, without spin–orbit coupling. The plasma frequency is Drude's, unscreened. All electrons are taken to have one mean free path λ, which isn't calculated. Correlations that make electrons heavier are left out."], "values": {"plasma_frequency_eV": 4.03, "rms_fermi_velocity_1e5_m_per_s": 5.7, "resistivity_times_mean_free_path_1e-16_ohm_m2": 18.6, "lowest_plasma_frequency_eV": 2.96, "highest_plasma_frequency_eV": 4.47, "resistivity_times_mean_free_path_along_best_axis_1e-16_ohm_m2": 15.5, "resistivity_times_mean_free_path_along_worst_axis_1e-16_ohm_m2": 31.1}, "structure": {"cell": {"a": 4.776, "c": 10.642}, "sites": [["Ba", "2g", 0, 0.5, 0.2501], ["Pd", "1a", 0, 0, 0], ["Pd", "1b", 0.5, 0.5, 0], ["Pd", "2g", 0, 0.5, 0.631], ["Au", "1c", 0.5, 0.5, 0.5], ["In", "1d", 0, 0, 0.5], ["In", "2g", 0, 0.5, 0.8837]], "relaxed_in": "r²SCAN", "starting_structure": "a calculated one from the Alexandria database"}, "ground_state": {"method": "r²SCAN", "program": "dft", "energy_above_hull_meV_per_atom": 84, "magnetic_order": "none"}, "notes_on_the_results": {"notes": ["The plasma frequency is 4.47 eV in the ab plane and 2.96 along c, with a root mean square of 4.03. On their own k-mesh, these sums have 0.46 states per eV and atom at the Fermi level.", "The resistivity times λ is 15.5 × 10⁻¹⁶ Ω m² in the ab plane and 31.1 along c, with a harmonic mean of 18.6."]}, "run_times": {"this_property": ["r²SCAN single point with band energies (10 atoms, 192 k-points, bands at 40 k-points): 32 s on 4 vCPUs (AMD EPYC).", "r²SCAN single point with band energies, 2 runs (10 atoms, 192 k-points): 20 s (bands at 105 k-points) and 41 s (bands at 320 k-points) on 16 vCPUs (AMD EPYC).", "BoltzTraP2, band interpolation and Boltzmann transport, 2 runs (10 atoms, 10 bands): 5 s (40 irreducible k-points) and 6 s (105 irreducible k-points) on 4 vCPUs (Intel Xeon).", "Together these used 19 vCPU-minutes."]}}